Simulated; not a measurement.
{"formula": "SrNi2", "space_group": "C2/m", "property": "plasma frequency and Fermi velocity", "method": {"name": "r²SCAN", "program": "The DFT code and BoltzTraP2 26.3.1", "known_error": "In our tests on 28 metals, its plasma frequencies missed the measured ones by 13% in the median and were mostly too high, most of all in the magnets Fe and FeSn, at 1.7 and 2.6 times the measured."}, "notes": ["BoltzTraP2 interpolated the bands from 531 irreducible k-points. The sums over the Fermi surface are at 300 K, without spin–orbit coupling. The plasma frequency is Drude's, unscreened. All electrons are taken to have one mean free path λ, which isn't calculated. Correlations that make electrons heavier are left out."], "values": {"plasma_frequency_eV": 2.68, "rms_fermi_velocity_1e5_m_per_s": 2.75, "resistivity_times_mean_free_path_1e-16_ohm_m2": 21.0, "lowest_plasma_frequency_eV": 1.59, "highest_plasma_frequency_eV": 3.21, "resistivity_times_mean_free_path_along_best_axis_1e-16_ohm_m2": 13.9, "resistivity_times_mean_free_path_along_worst_axis_1e-16_ohm_m2": 63.1}, "structure": {"cell": {"a": 10.857, "b": 4.025, "c": 5.776, "beta": 113.47}, "sites": [["Sr", "4i", 0.1079, 0, 0.3023], ["Ni", "4i", 0.213, 0, 0.8949], ["Ni", "4i", 0.398, 0, 0.3]], "relaxed_in": "r²SCAN", "starting_structure": "a calculated one from the Alexandria database"}, "ground_state": {"method": "r²SCAN", "program": "dft", "energy_above_hull_meV_per_atom": 105, "magnetic_order": "none"}, "notes_on_the_results": {"notes": ["The plasma frequency is 3.21 eV at 25° from [101], 2.94 along b and 1.59 at 11° from [10−1], with a root mean square of 2.68. On their own k-mesh, these sums have 0.70 states per eV and atom at the Fermi level.", "The resistivity times λ is 13.9 × 10⁻¹⁶ Ω m² at 27° from [101], 18.0 along b and 63.1 at 9° from [10−1], with a harmonic mean of 21.0."]}, "run_times": {"this_property": ["r²SCAN single point with band energies (6 atoms, 420 k-points, bands at 186 k-points): 38 s on 4 vCPUs (Intel Xeon).", "r²SCAN single point with band energies, 2 runs (6 atoms, 420 k-points): 6 s (bands at 531 k-points) and 9 s (bands at 320 k-points) on 16 vCPUs (AMD EPYC).", "BoltzTraP2, band interpolation and Boltzmann transport, 2 runs (6 atoms): 4 s (5 bands, 186 irreducible k-points) and 6 s (6 bands, 531 irreducible k-points) on 4 vCPUs (AMD EPYC).", "Together these used 7.2 vCPU-minutes."]}}